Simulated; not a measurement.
{"formula": "Co2FeSn", "space_group": "Fm-3m", "property": "band gap", "method": {"name": "HSE06, without phonons or spin–orbit coupling", "program": "dft", "known_error": "In our tests HSE06 closed several narrow gaps, of up to 0.3 eV, and an optical one of 0.75 eV. A zero can also be false where the real crystal has a lower symmetry."}, "notes": ["The remaining notes are on the crystal's structure and ground state.", "r²SCAN puts the magnetic metals Cr, Fe and Co too low in energy beside many of their compounds, so one that has been made can seem unstable, most of all where that element is among its competing phases. r²SCAN puts grey tin, the reference for Sn, about 0.1 eV per atom too far below white tin, the metal (against the real difference in Mehl et al., arXiv:2010.07168). So a metal's formation energy can be about 0.1 eV too high for each Sn atom, as our fit to measured intermetallics also finds, with a wide scatter. That changes its energy above the hull only where elemental Sn is a competing phase.", "r²SCAN can give a metal moments that are too large, or that the real one lacks, and can choose the wrong order."], "structure": {"cell": {"a": 5.961}, "sites": [["Co", "8c", 0.25, 0.25, 0.25], ["Fe", "4a", 0, 0, 0], ["Sn", "4b", 0.5, 0.5, 0.5]], "relaxed_in": "r²SCAN", "starting_structure": "a calculated one from the Alexandria database"}, "values": {"band_gap_eV": 0.0}, "ground_state": {"method": "r²SCAN", "program": "dft", "energy_above_hull_meV_per_atom": 59, "band_gap_eV": 0.0, "band_gap_with_spin_orbit_eV": 0.0, "magnetic_order": "ferromagnetic"}, "notes_on_the_results": {"notes": ["It isn't counted as a half-metal in HSE06: the minority spin has a gap of 1.34 eV, but the Fermi level lies at or beyond its lower edge."]}, "run_times": {"this_property": ["HSE06 single point with band energies (4 atoms, 7×7×7 k-mesh, bands at 8 k-points, spin-polarised): 2.7 min on 16 vCPUs (AMD EPYC).", "HSE06 single point (4 atoms, 7×7×7 k-mesh, spin-polarised): 28 s on 16 vCPUs (AMD EPYC).", "Together these used 51 vCPU-minutes."]}}